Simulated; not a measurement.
{"material": "amorphous SiO₂/largely crystalline HfO₂ with an oxide layer of 75% B and 25% Ag", "family": "dipole layers between amorphous silica and largely crystalline hafnia", "design": {"dopant": "Ag", "codopant": "B", "share": 75}, "added_cations_1e14_per_cm2": {"Ag": 1.81, "B": 5.44}, "method": "Learned potentials made this structure. NEP89 quenched the two films, and PET-MAD relaxed them, and then, with every mass set to 25 u, melted the middle of the stack at 5000 K, held it at 3200 K for 4.5 ps, cooled it to 1400 K in 9 ps and then to 100 K, and relaxed it. r²SCAN at 500 eV (PAW, Γ point, dipole correction) then relaxed it for up to 12 steps, towards 0.12 eV/Å. Atoms tagged 0 stayed where the potentials put them, and those tagged 2 moved as one body. The undoped stacks' and crystalline oxides' values were calculated beforehand in the DFT code, with the same PAW files. A threshold shift is the vacuum step of a blank, which is the same stack with a layer of HfO₂, less this stack's.", "check_against_measurements": "This method missed its check: for six elements, differences between mean shifts were 0.32 V off, where 0.25 was allowed and predicting no change gives 0.44. That supports a large change's direction, and not its size. The other quantities are unchecked. No measured shift was compared for Ag. No measured shift was compared for B.", "limits": "There is no silicon channel, gate metal or fixed charge, and the layer was put at the interface by hand. The potentials have no explicit long-range electrostatics. PET-MAD's energies favour large dipoles more than r²SCAN's do, so it probably exaggerates differences between layers. The slab's free faces can set its gap. The melt's height is fixed by an assumed volume for each oxide, which the added thickness mostly repeats.", "note": "This is one small glass. Its step scatters from glass to glass by 0.6 to 1.2 V, depending on the layer, so only the mean of many is a prediction. A state's shares are as the DFT code divides it among the atoms, and another division would give other shares.", "zero_of_the_shifts": "The blank only adds HfO₂ to HfO₂, which should shift nothing, yet its vacuum step lies 0.26 ± 0.05 V from that of the stack with no layer, for an unknown cause. So the zero of these shifts is unsure by about that much, and those from the blank were mostly more negative than the measured ones.", "threshold_shift_of_all_cells_V": {"mean": -0.613, "standard_error": 0.095, "cells": 127, "mean_from_the_stack_with_no_layer": -0.352}, "r2SCAN": {"vacuum_step_hafnia_less_silica_eV": -0.32, "slab_gap_eV": 3.516, "highest_filled_state_shares": {"O": 0.96, "Si": 0.0, "Hf": 0.04, "B": 0.0, "Ag": 0.0}, "lowest_empty_state_shares": {"O": 0.47, "Si": 0.04, "Hf": 0.08, "B": 0.02, "Ag": 0.38}, "threshold_shift_V": -0.783, "largest_force_left_eV_per_angstrom": 0.111, "dopants": {"Ag": {"effective_coordination_number": 3.27, "oxygen_bond_angstrom": 2.379, "share_of_its_oxygens_on_Si": 0.43, "share_of_its_oxygens_on_Hf": 0.71}, "B": {"effective_coordination_number": 2.97, "oxygen_bond_angstrom": 1.369, "share_of_its_oxygens_on_Si": 0.29, "share_of_its_oxygens_on_Hf": 0.65}}, "Si_O_Si_bridges": 44, "oxygens_on_one_Si": 8, "O_O_bonds": 0}, "structure_from_the_learned_potentials": {"cell_angstrom": [10.5, 10.5, 28.0], "elements": "O Si O Si O O Si Si O Si O Si O O O O Si O O O O Si Si O O O Si O O O O O Si O O O O Si O O O O Si O O Si Si Si O O O Si O O Si O O O O O O Si Si O O O O O Si Si Si Si O O O O O Hf O Hf O Hf O O O O Hf O O O Hf O O O Hf Hf O O O O O Hf O O O Hf O O O O O Hf Hf Hf Hf Hf Hf O O Hf O O O O Hf Hf O Hf O O Hf O Hf O O O O Hf Hf Hf O O O O B O O O B B O B O Ag O Ag O O B O O B", "tags": "110001111000001110101000011001101010100010010100000011001001111111111100121211121111221212211211111221221222122112122122212212122222111122121211111111111111111111", "positions_angstrom": [[10.306, 10.352, 12.011], [5.576, 2.417, 12.256], [5.775, 4.204, 5.286], [0.482, 7.724, 5.929], [7.397, 4.171, 7.296], [4.618, 3.313, 11.34], [5.268, 0.055, 10.199], [2.82, 8.07, 13.746], [6.944, 3.329, 12.431], [7.151, 4.893, 5.849], [1.87, 5.605, 8.164], [2.647, 4.184, 8.175], [4.549, 8.046, 6.187], [10.038, 4.964, 7.16], [7.238, 2.428, 9.428], [7.374, 5.213, 9.709], [6.476, 6.54, 9.49], [0.224, 9.252, 5.385], [7.633, 7.695, 9.469], [6.677, 8.81, 7.3], [5.612, 0.963, 11.515], [1.114, 0.074, 5.837], [10.056, 5.0, 5.529], [2.691, 8.866, 8.09], [0.391, 0.531, 7.205], [2.715, 3.776, 9.714], [3.198, 4.033, 11.218], [0.072, 7.45, 7.504], [1.223, 1.496, 5.056], [10.049, 5.884, 9.656], [2.171, 1.085, 12.136], [8.544, 4.627, 5.025], [3.129, 9.728, 9.417], [0.797, 4.043, 5.049], [2.051, 3.462, 12.194], [3.434, 2.932, 5.34], [6.707, 10.16, 9.542], [5.918, 7.465, 6.818], [4.088, 4.281, 7.439], [10.306, 6.548, 5.047], [6.91, 8.048, 17.644], [8.363, 1.619, 7.39], [0.286, 5.98, 8.185], [9.315, 3.543, 10.517], [2.669, 10.062, 5.89], [7.298, 4.86, 12.917], [9.507, 0.617, 8.013], [7.537, 9.067, 8.645], [5.611, 6.534, 8.11], [2.092, 7.518, 5.877], [8.942, 9.605, 8.118], [4.738, 3.371, 6.243], [8.439, 1.293, 11.682], [9.734, 1.239, 9.478], [7.131, 2.637, 7.78], [1.788, 3.089, 7.302], [8.526, 5.531, 11.956], [5.706, 2.26, 7.013], [6.842, 6.506, 5.881], [5.89, 5.655, 12.908], [4.068, 0.606, 9.158], [8.623, 2.093, 10.29], [4.739, 6.452, 12.076], [5.49, 6.82, 10.704], [3.432, 5.578, 11.637], [4.221, 7.676, 12.982], [4.338, 9.191, 10.441], [1.752, 9.869, 10.254], [1.393, 10.183, 11.814], [8.835, 5.069, 10.389], [1.808, 2.898, 5.665], [3.081, 8.616, 6.525], [2.023, 6.68, 14.053], [1.991, 8.905, 22.971], [0.686, 4.424, 14.528], [5.491, 8.903, 22.967], [5.658, 0.103, 19.288], [3.999, 1.118, 18.844], [1.467, 2.53, 18.813], [3.742, 2.505, 22.533], [8.95, 10.496, 19.303], [2.246, 5.302, 15.577], [3.538, 2.902, 17.784], [7.065, 5.136, 17.317], [3.744, 3.975, 21.142], [7.243, 3.974, 21.151], [5.326, 4.104, 17.549], [2.0, 6.462, 22.916], [7.771, 2.265, 16.743], [0.24, 3.978, 21.155], [7.24, 2.501, 22.538], [1.834, 5.233, 19.313], [5.796, 2.548, 18.721], [8.99, 6.461, 22.923], [7.461, 6.497, 18.849], [0.261, 0.732, 18.718], [4.936, 2.262, 13.759], [0.701, 9.18, 17.751], [3.856, 5.431, 17.019], [1.994, 3.654, 22.963], [7.245, 1.249, 20.952], [8.359, 4.164, 16.097], [3.749, 6.503, 20.957], [0.233, 1.252, 20.957], [1.674, 6.923, 16.824], [5.494, 5.092, 21.439], [0.238, 9.223, 21.158], [7.244, 6.501, 20.961], [0.028, 0.862, 16.731], [3.74, 9.223, 21.151], [8.989, 3.652, 22.971], [8.907, 0.854, 15.732], [0.013, 4.166, 18.702], [3.742, 7.754, 22.544], [2.6, 9.078, 17.076], [0.241, 7.757, 22.551], [8.991, 5.093, 21.447], [3.562, 4.072, 14.625], [5.492, 1.209, 22.903], [7.241, 7.753, 22.547], [3.74, 1.248, 20.952], [1.483, 3.906, 16.984], [7.243, 9.221, 21.153], [5.492, 6.459, 22.917], [3.462, 6.321, 18.809], [0.239, 2.505, 22.541], [9.392, 2.481, 18.729], [5.492, 10.337, 21.434], [0.243, 6.504, 20.966], [8.989, 8.904, 22.975], [1.989, 10.34, 21.44], [5.488, 3.651, 22.964], [10.206, 7.533, 17.234], [3.086, 8.834, 15.132], [7.931, 4.976, 14.377], [8.85, 5.033, 19.411], [1.989, 1.213, 22.908], [8.989, 10.341, 21.441], [7.412, 1.264, 18.722], [1.994, 5.094, 21.441], [9.181, 7.472, 18.815], [8.987, 1.21, 22.914], [5.622, 3.471, 15.656], [5.362, 5.499, 19.218], [0.222, 3.163, 14.437], [8.807, 8.64, 16.239], [9.561, 2.789, 15.071], [9.774, 5.289, 17.003], [9.199, 0.497, 12.522], [7.666, 8.943, 16.985], [0.805, 2.153, 13.704], [4.675, 3.329, 14.685], [8.814, 0.342, 13.815], [5.394, 0.651, 15.681], [7.4, 10.342, 16.96], [0.191, 5.976, 12.837], [2.186, 0.091, 19.282], [3.686, 8.164, 18.381], [2.2, 3.106, 17.808], [3.694, 0.258, 17.068], [1.917, 8.971, 12.735], [1.704, 2.244, 12.683]]}, "structure_after_r2SCAN": {"cell_angstrom": [10.5, 10.5, 28.0], "elements": "O Si O Si O O Si Si O Si O Si O O O O Si O O O O Si Si O O O Si O O O O O Si O O O O Si O O O O Si O O Si Si Si O O O Si O O Si O O O O O O Si Si O O O O O Si Si Si Si O O O O O Hf O Hf O Hf O O O O Hf O O O Hf O O O Hf Hf O O O O O Hf O O O Hf O O O O O Hf Hf Hf Hf Hf Hf O O Hf O O O O Hf Hf O Hf O O Hf O Hf O O O O Hf Hf Hf O O O O B O O O B B O B O Ag O Ag O O B O O B", "tags": "110001111000001110101000011001101010100010010100000011001001111111111100121211121111221212211211111221221222122112122122212212122222111122121211111111111111111111", "positions_angstrom": [[10.29, 10.265, 11.932], [5.566, 2.348, 12.198], [5.775, 4.204, 5.286], [0.482, 7.724, 5.929], [7.397, 4.171, 7.296], [4.618, 3.213, 11.242], [5.268, 0.01, 10.181], [2.726, 7.894, 13.738], [6.923, 3.265, 12.377], [7.151, 4.893, 5.849], [1.87, 5.605, 8.164], [2.647, 4.184, 8.175], [4.549, 8.046, 6.187], [10.038, 4.964, 7.16], [7.247, 2.427, 9.423], [7.38, 5.211, 9.678], [6.459, 6.527, 9.504], [0.224, 9.252, 5.385], [7.591, 7.708, 9.495], [6.677, 8.81, 7.3], [5.63, 0.884, 11.497], [1.114, 0.074, 5.837], [10.056, 5.0, 5.529], [2.691, 8.866, 8.09], [0.391, 0.531, 7.205], [2.677, 3.734, 9.694], [3.182, 3.915, 11.203], [0.072, 7.45, 7.504], [1.223, 1.496, 5.056], [10.039, 5.872, 9.648], [2.219, 0.893, 12.159], [8.544, 4.627, 5.025], [3.133, 9.683, 9.431], [0.797, 4.043, 5.049], [2.065, 3.268, 12.161], [3.434, 2.932, 5.34], [6.704, 10.178, 9.498], [5.918, 7.465, 6.818], [4.088, 4.281, 7.439], [10.306, 6.548, 5.047], [6.883, 7.773, 17.548], [8.363, 1.619, 7.39], [0.286, 5.98, 8.185], [9.311, 3.536, 10.522], [2.669, 10.062, 5.89], [7.273, 4.778, 12.91], [9.507, 0.617, 8.013], [7.537, 9.067, 8.645], [5.611, 6.534, 8.11], [2.092, 7.518, 5.877], [8.942, 9.605, 8.118], [4.738, 3.371, 6.243], [8.453, 1.253, 11.663], [9.747, 1.248, 9.464], [7.131, 2.637, 7.78], [1.788, 3.089, 7.302], [8.47, 5.499, 11.949], [5.706, 2.26, 7.013], [6.842, 6.506, 5.881], [5.864, 5.568, 12.923], [4.041, 0.577, 9.184], [8.632, 2.084, 10.293], [4.704, 6.343, 12.084], [5.453, 6.732, 10.713], [3.417, 5.448, 11.648], [4.145, 7.554, 12.978], [4.374, 9.123, 10.398], [1.757, 9.746, 10.259], [1.375, 10.036, 11.815], [8.825, 5.058, 10.389], [1.808, 2.898, 5.665], [3.081, 8.616, 6.525], [1.952, 6.492, 14.027], [1.955, 8.625, 22.897], [0.623, 4.2, 14.499], [5.455, 8.623, 22.893], [5.608, -0.154, 19.216], [3.965, 0.891, 18.782], [1.47, 2.247, 18.722], [3.706, 2.226, 22.459], [8.901, 10.248, 19.222], [2.185, 5.091, 15.557], [3.514, 2.637, 17.648], [7.039, 4.867, 17.271], [3.708, 3.695, 21.068], [7.207, 3.694, 21.077], [5.283, 3.865, 17.5], [1.964, 6.182, 22.841], [7.71, 2.008, 16.673], [0.205, 3.698, 21.08], [7.204, 2.221, 22.464], [1.82, 4.947, 19.243], [5.741, 2.293, 18.664], [8.954, 6.181, 22.848], [7.432, 6.228, 18.778], [0.216, 0.474, 18.643], [4.891, 2.172, 13.667], [0.628, 8.955, 17.681], [3.797, 5.17, 16.972], [1.959, 3.374, 22.889], [7.209, 0.969, 20.877], [8.341, 3.914, 16.051], [3.713, 6.224, 20.883], [0.198, 0.972, 20.882], [1.638, 6.697, 16.81], [5.458, 4.813, 21.365], [0.203, 8.944, 21.083], [7.208, 6.222, 20.886], [-0.062, 0.624, 16.66], [3.704, 8.943, 21.076], [8.953, 3.373, 22.897], [8.831, 0.576, 15.669], [-0.002, 3.912, 18.646], [3.706, 7.475, 22.47], [2.551, 8.875, 17.089], [0.205, 7.477, 22.476], [8.955, 4.814, 21.373], [3.53, 3.954, 14.542], [5.456, 0.93, 22.829], [7.205, 7.474, 22.473], [3.704, 0.969, 20.877], [1.445, 3.64, 16.899], [7.207, 8.941, 21.079], [5.457, 6.179, 22.842], [3.423, 6.079, 18.752], [0.204, 2.226, 22.467], [9.379, 2.244, 18.647], [5.456, 10.057, 21.36], [0.207, 6.224, 20.891], [8.953, 8.625, 22.901], [1.954, 10.061, 21.366], [5.453, 3.372, 22.89], [10.153, 7.32, 17.142], [2.963, 8.655, 15.123], [7.929, 4.818, 14.358], [8.825, 4.785, 19.333], [1.953, 0.934, 22.834], [8.954, 10.061, 21.367], [7.348, 0.986, 18.653], [1.958, 4.814, 21.367], [9.148, 7.222, 18.715], [8.951, 0.931, 22.84], [5.596, 3.32, 15.577], [5.324, 5.239, 19.147], [0.171, 2.937, 14.388], [8.765, 8.478, 16.157], [9.496, 2.536, 14.976], [9.749, 5.037, 16.93], [9.178, 0.381, 12.47], [7.602, 8.711, 16.913], [0.803, 1.947, 13.666], [4.642, 3.214, 14.611], [8.748, 0.118, 13.722], [5.334, 0.618, 15.657], [7.304, 10.101, 16.909], [0.032, 5.894, 12.98], [2.155, -0.205, 19.18], [3.666, 7.915, 18.33], [2.177, 2.838, 17.707], [3.69, 0.018, 17.017], [1.814, 8.78, 12.719], [1.73, 2.058, 12.676]]}, "run_times": ["melt and quench of 2 cells with the learned potential PET-MAD, 64 runs (162 atoms): 2,825 to 5,617 s each on 4 vCPUs (AMD EPYC, Intel Xeon).", "r²SCAN relaxation, 127 runs (162 atoms): 125 to 1,172 s each on 16 vCPUs (AMD EPYC, Intel Xeon).", "HSE06 single point, 4 runs (162 atoms): 470 to 717 s each on 16 vCPUs (AMD EPYC, Intel Xeon)."]}